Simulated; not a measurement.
{"formula": "YPO4", "space_group": "I4_1/amd", "property": "the phonon spectrum, its stability, and the vibrational entropy and zero-point energy", "method": {"name": "harmonic phonons, starting from the crystal as relaxed in r²SCAN", "program": "dft", "settings": {"functional": "r2SCAN"}, "run_in": "r²SCAN", "as_run": ["Harmonic phonons with r²SCAN, by frozen waves at 4 distinct wavevectors, interpolated by phonopy from a superlattice that is at least 11 Å across. The LO–TO splitting is from Born charges and ε∞ found by perturbation theory with r²SCAN."], "by_quantity": ["standard entropy: r²SCAN, harmonic, at 298 K", "heat capacity: r²SCAN, harmonic, at constant volume, at 298 K", "highest phonon at Γ without LO–TO splitting: r²SCAN, harmonic"], "in_general": "Force constants come from frozen waves, after relaxing the crystal again if the functional is another, and the LO–TO splitting from Born charges. Anharmonicity is left out, so a structure that heat keeps stable can have imaginary modes. Soft modes depend strongly on the cell, and therefore on the functional. Nine in ten simple crystals' entropies lie within 6% of measured ones (76 tests; CRC Handbook; Robie and Hemingway, 1995). The DFT code gives the forces and Born charges. Our own scripts find the force constants and frequencies at the calculated wavevectors. phonopy interpolates between them, and the scripts sum over its modes."}, "notes": ["Harmonic phonons with r²SCAN, by frozen waves at 4 distinct wavevectors, interpolated by phonopy from a superlattice that is at least 11 Å across. The LO–TO splitting is from Born charges and ε∞ found by perturbation theory with r²SCAN.", "Dispersion: every mode's frequency in cm⁻¹ along three lines from Γ, in the reciprocal axes of the conventional cell, up to the wave that doubles the primitive cell. A point with * is interpolated. At ζ = 0 the modes have the field of a long wave along that line."], "structure": {"origin_choice": 2, "cell": {"a": 6.904, "c": 6.026}, "sites": [["Y", "4a", 0, 0.75, 0.125], ["P", "4b", 0, 0.25, 0.375], ["O", "16h", 0, 0.0754, 0.2157]], "relaxed_in": "r²SCAN", "starting_structure": "a measured one from the Crystallography Open Database"}, "values": {"has_no_imaginary_phonon_by_r²SCAN": true, "lowest_optical_phonon_at_Γ_(negative_if_imaginary)_by_r²SCAN_in_cm⁻¹": 116, "highest_phonon_at_Γ_without_the_LO_shift_by_r²SCAN_in_cm⁻¹": 1057, "lowest_phonon_among_the_waves_that_double_the_cell_(negative_if_imaginary)_by_r²SCAN_in_cm⁻¹": 71, "most_imaginary_phonon_(negative_or_0_if_there_is_none)_by_r²SCAN_in_cm⁻¹": 0, "top_of_the_phonon_spectrum_by_r²SCAN_in_cm⁻¹": 1184, "mean_phonon_frequency_by_r²SCAN_in_cm⁻¹": 485, "ratio_of_the_lowest_phonon_gap's_upper_edge_to_its_lower_(1_if_there_is_no_gap)_by_r²SCAN": 1.13, "zero-point_energy_by_r²SCAN_in_meV_per_atom": 90.2, "vibrational_entropy_at_298_K_by_r²SCAN_in_J/(K·mol_of_atoms)": 15.5, "harmonic_heat_capacity_at_298_K_by_r²SCAN_in_J/(K·mol_of_atoms)": 16.4}, "notes_on_the_results": {"notes": ["Stability: no mode is imaginary at the wavevectors that were calculated, and the interpolation finds none between them, though it can miss a weak instability to a uniform strain.", "At Γ the optical modes are at 116, 154 (×2), 183, 206 (×2), 221 (×2), 230, 294 (×2), 299, 310, 327, 334 (×2), 412, 481, 513 (×2), 550, 572 (×2), 629, 650, 981, 988 (×2), 994, 1019 (×2), 1056 and 1057 cm⁻¹. That is without the field of a longitudinal wave, with which the highest is 1184 cm⁻¹. No mode elsewhere is higher.", "On the zone's boundary, where a wave doubles the cell, the lowest mode at each point is 71 cm⁻¹ at q = (0, 0, 1), 103 cm⁻¹ at q = (1/2, 0, 1/2) and 128 cm⁻¹ at q = (1/2, 1/2, 0). The softest has 59% of its kinetic energy on Y, 27% on O and 14% on P, and moves the atoms mostly perpendicular to c. Y moves furthest. Here q is in the reciprocal axes of the conventional cell.", "Branches, with each element's share of their kinetic energy: 20 from 0 to 425 cm⁻¹ (60% O, 30% Y, 10% P); 6 from 481 to 580 cm⁻¹ (83% O, 16% P); 2 from 629 to 673 cm⁻¹ (73% O, 26% P); 8 from 974 to 1184 cm⁻¹ (69% O, 31% P). The widest gap between them spans 301 cm⁻¹. The lowest gap runs from 425 to 481 cm⁻¹, and the frequency of its upper edge is 1.13 times that of its lower edge.", "The mean frequency is 485 cm⁻¹. By element it is 200 for Y, 651 for P and 515 for O. At 298 K the root-mean-square displacement along one axis, averaged over all directions, is 0.062 Å for Y, 0.060 Å for P and 0.082 Å for O.", "The zero-point energy is 90.2 meV per atom, and the vibrational free energy, with it, is 70 meV per atom at 298 K, −1 at 600 K and −147 at 1000 K. At 298 K the entropy is 15.5 and the heat capacity at constant volume 16.4 J/(K·mol of atoms), which is 66% of 3R. These leave out anharmonicity and thermal expansion.", "Along (ζ, 0, 0), ζ = 0: 0 (×3), 116, 154 (×2), 183, 206 (×2), 221, 230, 288, 294 (×2), 299, 310, 327, 334, 363, 412, 481, 513, 531, 550, 572 (×2), 629, 650, 981, 988, 994, 1019 (×2), 1056, 1057, 1118; ζ = 1/2*: 52, 108, 153, 160, 166, 179, 179, 188, 210, 218, 219, 249, 288, 296, 297, 313, 316, 322, 351, 389, 506, 516, 529, 542, 560, 578, 640, 653, 980, 984, 986, 1013, 1027, 1053, 1075, 1109; ζ = 1: 71 (×2), 145 (×2), 195 (×2), 207 (×2), 209 (×2), 213 (×2), 299 (×2), 301 (×2), 318 (×2), 361 (×2), 511 (×2), 520 (×2), 580 (×2), 646 (×2), 979 (×2), 983 (×2), 1037 (×2), 1102 (×2).", "Along (ζ, ζ, 0), ζ = 0: as above; ζ = 1/4*: 80, 89, 104, 139, 160, 164, 180, 207, 208, 215, 224, 267, 285, 292, 302, 308, 327, 337, 347, 400, 497, 524, 539, 540, 558, 570, 637, 649, 978, 989, 991, 1011, 1041, 1057, 1060, 1109; ζ = 1/2: 128 (×2), 152 (×2), 181 (×2), 190 (×2), 206 (×2), 227 (×2), 295 (×2), 307 (×2), 312 (×2), 371 (×2), 520 (×2), 539 (×2), 558 (×2), 646 (×2), 982 (×2), 1000 (×2), 1060 (×2), 1081 (×2).", "Along (0, 0, ζ), ζ = 0: 0 (×3), 116, 154 (×2), 183, 206 (×2), 221 (×2), 230, 294 (×2), 310, 327, 334 (×2), 412, 425, 481, 513 (×2), 550, 572 (×2), 650, 659, 981, 988 (×2), 994, 1019 (×2), 1056, 1184; ζ = 1/2*: 100 (×2), 133 (×2), 146, 175 (×2), 211, 217, 237, 239 (×2), 289, 303 (×2), 321, 337, 337 (×2), 395, 493, 517 (×2), 518, 563 (×2), 655, 671, 986, 987, 994 (×2), 1015 (×2), 1044, 1172; ζ = 1: 71 (×2), 145 (×2), 195 (×2), 207 (×2), 209 (×2), 213 (×2), 299 (×2), 301 (×2), 318 (×2), 361 (×2), 511 (×2), 520 (×2), 580 (×2), 646 (×2), 979 (×2), 983 (×2), 1037 (×2), 1102 (×2)."]}, "run_times": {"this_calculation": ["r²SCAN single point, 28 runs: from 7 s (12 atoms, 4×4×4 k-mesh) to 41 s (24 atoms, 32 k-points) on 4 vCPUs (Intel Xeon), summing to 11 min.", "r²SCAN DFPT permittivity and Born charges with their ground state (12 atoms, 4×4×4 k-mesh, further k-points of its own for the field's response): 10 s on 4 vCPUs (Intel Xeon).", "phonopy, phonon spectrum and thermal properties from given force constants (12 atoms): 2 s on 4 vCPUs (AMD EPYC).", "phonopy, phonon dispersion from given force constants (12 atoms): 1 s on 4 vCPUs (AMD EPYC).", "Together these used 43 vCPU-minutes."]}}